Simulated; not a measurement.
{"material": "amorphous In₅₆Sn₄₄ oxide", "family": "amorphous oxide semiconductors", "design": {"base": "Sn", "second": "In", "second_percent": 56, "third": null, "third_percent": 0, "fourth": null, "fourth_percent": 0}, "nominal_atomic_percent": {"In": 20.59, "O": 63.24, "Sn": 16.18}, "method": "One cell of this glass, which learned potentials quenched from the melt and DFT then relaxed. One cell's values scatter about the glass's. Springs kept the hot anions from pairing. So fast a quench leaves more disorder than a real glass has, and the composition may really crystallise or unmix. VASP then calculated the cells in r²SCAN+rVV10 at one k-point, without spin. A cell counts as relaxed if no force is over 0.15 eV/Å. A learned potential proposes how the ions follow a strain or a field, and directions in which it slides are pinned. That can leave one cell's modulus a fifth too high. The moduli are Voigt's averages, an upper bound. Neighbours are counted within 1.32 times the cation's usual distance to its three nearest anions, and their means are over the cations. The mean bond length averages each kind of bond's median. The formation energy is from the elements' crystals and molecules, whose runs had their own cutoff and k-meshes, with no correction. The electrons' responses are plain r²SCAN's. ε∞ is from our DFT code, by perturbation theory on a 3×3×3 mesh, with the cells as VASP had relaxed them. The ions' part of κ is VASP's, with Born charges from a finite field at one k-point. The spectrum is VASP's, of independent electrons on a 3×3×3 mesh, with the empty bands raised by HSE06's shift. Tauc's line is fitted where α is 30,000 to 200,000 per cm, and no gap is given where it ends well below the cells' lowest transitions. The index is at 633 nm, from our DFT code's ε∞, with that spectrum's dispersion.", "check_against_measurements": {"summary": "Against measurements on dense films and bulk glasses of oxides and oxynitrides, this method's mean error, and its root-mean-square error in a change, were: density 1% low and 5% (45 cases); Young's modulus 18% low and 21% (29 cases); index 1% high and 3% (34 cases); dielectric constant κ 3% low and 37% (76 cases); Tauc gap 13% low and 23% (31 cases, and 1 with no value). Over amorphous materials of all sorts, they were 1% high and 2% for 50 bond lengths, and 1% high and 13% for 53 coordination numbers. No formation energy or thermal conductivity was compared. Those cases had ε∞ from VASP's finite field at one k-point, so the index and κ with our DFT code's ε∞ haven't been compared with measurements.", "properties": {"density": {"bar": "met", "least_change_taken_as_resolved": "12%"}, "Young's modulus": {"bar": "missed, with an error in a change of 21% (23% among films), against a bar of 11% and 64% for predicting no change", "least_change_taken_as_resolved": "26%"}, "refractive index": {"bar": "missed, with an error in a change of 4.1% among films, against a bar of 3.5% and 19% for predicting no change", "least_change_taken_as_resolved": "7%"}, "dielectric constant κ": {"bar": "missed, with an error in a change of 37% (45% among films), against a bar of 15% and 90% for predicting no change", "least_change_taken_as_resolved": "57%"}, "mean bond length": {"bar": "missed, with an error in a change of 2.7% among films, against a bar of 2% and 22% for predicting no change", "least_change_taken_as_resolved": "4%"}, "mean coordination number": {"bar": "missed, with an error in a change of 13% (15% among films), against a bar of 10% and 69% for predicting no change", "least_change_taken_as_resolved": "17%"}}}, "atoms_in_the_cell": {"In": 20, "O": 62, "Sn": 16}, "density_g_per_cm3": 6.797, "youngs_modulus_gpa": 110.115, "mean_coordination": 5.833, "mean_bond_length_angstrom": 2.129, "formation_energy_ev_per_atom": -1.772, "static_dielectric_constant": 16.781, "refractive_index": 2.189, "bulk_modulus_gpa": 105.03, "shear_modulus_gpa": 41.545, "electronic_dielectric_constant": 4.474, "hse06_gap_between_levels_at_gamma_ev": 1.995, "failures": [], "structure_from_the_learned_potential": {"cubic_cell_side_angstrom": 10.829, "positions_angstrom": {"In": [[6.531, 0.891, 4.755], [6.357, 5.556, 6.513], [4.165, 0.374, 10.057], [10.329, 7.142, 1.421], [9.445, 3.981, 1.729], [9.525, 8.765, 9.224], [3.152, 6.621, 5.989], [3.887, 3.416, 8.041], [9.08, 5.712, 9.447], [3.472, 7.035, 1.898], [10.384, 1.843, 10.249], [1.61, 9.76, 4.626], [0.247, 7.119, 6.63], [1.072, 4.883, 3.729], [5.841, 8.208, 8.365], [6.974, 8.389, 0.684], [2.393, 8.071, 9.195], [5.144, 5.652, 10.144], [7.556, 0.289, 8.352], [9.975, 1.451, 4.455]], "O": [[9.421, 7.484, 5.214], [10.723, 9.075, 2.235], [4.933, 3.625, 9.76], [5.288, 8.372, 2.338], [4.116, 9.398, 8.614], [7.129, 7.637, 6.843], [2.689, 9.033, 1.511], [7.757, 4.823, 2.618], [6.266, 2.81, 1.117], [5.619, 3.258, 4.128], [6.256, 10.543, 6.822], [2.164, 10.41, 9.871], [3.736, 9.752, 4.108], [6.514, 1.178, 10.005], [9.955, 4.329, 8.077], [8.134, 1.679, 5.701], [1.177, 0.799, 3.886], [7.09, 9.471, 4.443], [8.591, 2.095, 8.643], [2.087, 6.678, 7.716], [6.4, 6.465, 4.485], [10.427, 2.78, 5.993], [10.092, 5.723, 3.028], [5.472, 7.621, 10.434], [5.387, 10.346, 0.605], [2.647, 3.4, 3.419], [7.4, 9.288, 9.372], [8.095, 10.089, 1.143], [9.566, 7.068, 8.038], [1.118, 5.186, 5.785], [8.32, 7.759, 2.592], [3.182, 0.988, 1.423], [8.189, 4.849, 5.614], [4.559, 1.24, 5.466], [9.163, 10.085, 7.418], [1.475, 7.812, 5.086], [10.452, 5.224, 0.182], [6.83, 3.757, 7.704], [5.131, 6.226, 8.088], [8.803, 7.429, 10.776], [2.182, 10.63, 6.547], [1.273, 3.095, 0.557], [3.806, 6.713, 4.001], [0.675, 1.882, 8.467], [1.673, 5.843, 1.897], [5.742, 0.616, 2.877], [4.108, 1.289, 8.249], [4.505, 8.438, 6.205], [3.018, 6.404, 10.503], [2.509, 2.771, 6.518], [0.681, 8.869, 8.001], [9.792, 10.102, 4.749], [8.724, 2.548, 0.424], [10.399, 10.58, 9.822], [0.29, 0.819, 1.227], [0.668, 8.061, 10.611], [8.384, 0.936, 3.049], [7.35, 4.977, 10.275], [2.034, 4.213, 8.89], [10.776, 3.065, 3.064], [4.781, 5.397, 1.456], [4.312, 4.626, 6.193]], "Sn": [[6.988, 0.94, 1.294], [8.62, 3.261, 6.85], [1.659, 4.941, 10.788], [6.974, 3.102, 9.757], [4.196, 10.563, 6.838], [1.613, 1.967, 2.253], [4.207, 10.255, 2.239], [8.339, 8.982, 6.01], [0.979, 9.868, 0.658], [0.876, 3.665, 7.268], [8.894, 9.703, 2.974], [5.286, 8.171, 4.351], [0.977, 10.789, 8.178], [5.899, 4.196, 2.462], [8.364, 6.208, 4.05], [3.817, 3.029, 4.997]]}}, "structure_relaxed_by_dft": {"cubic_cell_side_angstrom": 10.822, "positions_angstrom": {"In": [[6.522, 0.894, 4.747], [6.351, 5.548, 6.508], [4.153, 0.376, 10.053], [10.336, 7.13, 1.427], [9.422, 3.97, 1.733], [9.522, 8.751, 9.237], [3.149, 6.617, 5.988], [3.879, 3.409, 8.035], [9.065, 5.702, 9.441], [3.466, 7.037, 1.892], [10.368, 1.842, 10.24], [1.599, 9.749, 4.606], [0.247, 7.109, 6.632], [1.076, 4.892, 3.727], [5.829, 8.211, 8.349], [6.961, 8.391, 0.678], [2.397, 8.064, 9.185], [5.134, 5.651, 10.132], [7.56, 0.282, 8.359], [9.976, 1.463, 4.436]], "O": [[9.419, 7.478, 5.218], [10.718, 9.075, 2.239], [4.918, 3.616, 9.762], [5.291, 8.361, 2.334], [4.102, 9.399, 8.609], [7.125, 7.633, 6.836], [2.686, 9.036, 1.517], [7.745, 4.815, 2.629], [6.259, 2.817, 1.124], [5.624, 3.235, 4.128], [6.253, 10.538, 6.828], [2.151, 10.422, 9.859], [3.741, 9.746, 4.109], [6.508, 1.173, 10.002], [9.947, 4.325, 8.072], [8.123, 1.689, 5.686], [1.19, 0.807, 3.884], [7.089, 9.476, 4.443], [8.587, 2.097, 8.634], [2.086, 6.665, 7.719], [6.394, 6.455, 4.484], [10.424, 2.773, 5.984], [10.083, 5.719, 3.029], [5.455, 7.623, 10.422], [5.387, 10.331, 0.594], [2.66, 3.404, 3.406], [7.401, 9.268, 9.362], [8.093, 10.085, 1.136], [9.559, 7.062, 8.037], [1.122, 5.181, 5.781], [8.309, 7.76, 2.603], [3.182, 0.984, 1.424], [8.193, 4.843, 5.611], [4.547, 1.23, 5.45], [9.176, 10.09, 7.417], [1.475, 7.809, 5.094], [10.445, 5.196, 0.174], [6.823, 3.753, 7.701], [5.123, 6.22, 8.078], [8.794, 7.411, 10.784], [2.172, 10.611, 6.541], [1.317, 3.087, 0.553], [3.799, 6.708, 3.994], [0.671, 1.884, 8.461], [1.659, 5.851, 1.896], [5.754, 0.611, 2.865], [4.11, 1.291, 8.24], [4.502, 8.434, 6.208], [3.019, 6.403, 10.499], [2.505, 2.763, 6.505], [0.684, 8.856, 7.998], [9.792, 10.105, 4.747], [8.706, 2.52, 0.438], [10.377, 10.575, 9.825], [0.293, 0.828, 1.228], [0.667, 8.055, 10.609], [8.396, 0.953, 3.032], [7.336, 4.97, 10.274], [2.034, 4.207, 8.881], [10.778, 3.071, 3.056], [4.765, 5.39, 1.453], [4.32, 4.622, 6.181]], "Sn": [[7.004, 0.955, 1.29], [8.618, 3.254, 6.845], [1.66, 4.935, 10.778], [6.951, 3.1, 9.745], [4.187, 10.56, 6.829], [1.62, 1.972, 2.252], [4.218, 10.247, 2.236], [8.34, 8.98, 6.012], [0.982, 9.868, 0.663], [0.877, 3.662, 7.259], [8.887, 9.7, 2.972], [5.283, 8.162, 4.349], [0.953, 10.78, 8.167], [5.884, 4.199, 2.471], [8.363, 6.206, 4.051], [3.814, 3.026, 4.991]]}}, "run_times": ["melt and quench on the learned potential PET-MAD-S 1.6, 3 runs (98 atoms): 7,139 to 14,833 s each on 4 vCPUs (Intel Xeon).", "r²SCAN response to a field in our DFT code, 4 runs (98 to 103 atoms): 30 to 37 s each on one H100."]}